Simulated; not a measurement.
{"formula": "TiIr4Al3", "space_group": "I4/mmm", "property": "orbital make-up of the electronic states", "method": {"name": "r²SCAN, with Löwdin's projections of the states", "program": "our DFT code", "known_error": "In our tests on 61 crystals, our DFT code and VASP agreed within 0.05 eV on a centre and 1 point on a share nine times in ten, but another choice of orbitals often changes a share by 10 to 60% of itself, and typically moves a centre by 0.1 eV, or by 0.3 for an early metal's d and 0.7 for a metal's p."}, "notes": ["Our DFT code projects the states on free atoms' orbitals, made orthogonal by Löwdin's method, and our own script averages over energy, so counts and shares are approximate.", "A shell's centre is the mean energy of the middle 80% of its filled states, over all its element's atoms, and its marks are the means around their 10% and 90% points. Its count includes its share of the bonds, so a formally empty shell has one too.", "Energies are from the Fermi level, and states are counted down to −12 eV, or −17 for Ti 3d and Al 3p. A shell may have gaps between its marks, so its centre is a mean and needn't be a level. Weight in a distant band can pull a mark far out, and the centre too.", "Densities of states are of both spins, and are converged to about 5%, except beside narrow peaks and in dips. Those at the Fermi level are averaged over about 0.1 eV, so beside a steep edge they take in its tail.", "The rest of the states lies in shells that aren't named, such as most elements' outer s, or in no orbital, as between the atoms. Most metals' empty p shells aren't projected on, so their neighbours' counts and shares take in part of that weight.", "These states are calculated without spin–orbit coupling, which would split Ir 5d."], "values": {"filled_shells": {"Ti 3d": {"electrons_per_atom": 2.8, "centre_eV": -3.47, "lower_mark_eV": -6.2, "upper_mark_eV": -1.0}, "Ir 5d": {"electrons_per_atom": 8.1, "centre_eV": -3.69, "lower_mark_eV": -6.1, "upper_mark_eV": -1.7}, "Al 3p": {"electrons_per_atom": 2.2, "centre_eV": -5.03, "lower_mark_eV": -8.6, "upper_mark_eV": -1.8}}, "states_at_the_fermi_level_per_eV_per_atom": 0.3, "mean_states_per_eV_per_atom_in_ranges_from_the_fermi_level": {"−1.5 to 0 eV": 0.29, "−0.3 to 0 eV": 0.3, "0 to 0.3 eV": 0.33, "0 to 1.5 eV": 0.64}, "shares_at_the_fermi_level_percent": {"Ir 5d": 55, "Ti 3d": 18, "Al 3p": 14, "the rest": 13}, "states_at_the_fermi_level_per_eV_per_atom_of_its_element": {"Ti 3d": 0.44, "Ir 5d": 0.32, "Al 3p": 0.11}}, "structure": {"cell": {"a": 4.139, "c": 12.946}, "sites": [["Ti", "2a", 0, 0, 0], ["Ir", "8g", 0, 0.5, 0.1274], ["Al", "2b", 0, 0, 0.5], ["Al", "4e", 0, 0, 0.2508]], "relaxed_in": "r²SCAN", "starting_structure": "a calculated one from the Alexandria database"}, "ground_state": {"method": "r²SCAN", "program": "our DFT code", "energy_above_hull_meV_per_atom": 18, "magnetic_order": "none"}, "notes_on_the_results": {"notes": ["Within 1.5 eV of the Fermi level the density of states, per eV and atom and averaged over about 0.1 eV, is highest (1.37) at +1.35 eV. Within 1.5 eV of the Fermi level it is lowest (0.083) at +0.55 eV."]}, "run_times": {"this_property": ["Our DFT code, r²SCAN single point with density of states (8 atoms, 9×9×9 k-mesh, 17×17×17 k-mesh for the density of states): 14 s on 16 vCPUs (AMD EPYC)."]}}